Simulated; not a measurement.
{"series": "Wet etching by HF, with 3 further water molecules: Si–H, with H or NH₂ on the centre", "what_changes": "the number of NH₂ groups on the centre", "about": "These values are gathered from the members' own records, and the series may have further members that aren't given here. A pair of members is compared in the methods that have both. The methods disagree on it if two put it in opposite orders, each by more than any stated margin, and it's otherwise too close to tell if one is within that margin. Signs are counted likewise. A percentage is null where the mean size is within the margin. Agreement between methods doesn't show that they're right.", "quantities": [{"quantity": "the free-energy barrier at 25 °C, in kJ/mol, as the largest rise from the separate reactants, their complex or an intermediate", "methods_and_checks": ["Each cluster is a free molecule, whose name gives the bond that breaks after a dash, or as atoms 1 and 2 of its SMILES, and one step's rate isn't a film's etch rate. The functionals' values are def2-TZVPD single points by PySCF 2.15.1, in SMD water unless another continuum is named, on B3LYP-D4's structures, which a learned potential proposed, and with B3LYP-D4's vibrations. Any CCSD(T) is Psi4 1.11's DLPNO, with MP2's correction to the basis limit and ωB97M-V's solvation. The separate reactants are the cluster alone, and the etchant with its waters, each at 1 mol/L but for water, which is pure. Every method's barrier is along the path whose top is the lowest found by ωB97M-V, though it may start from a minimum beside that path, and every method's highest free energy is on that same path, which needn't be the lowest by the other methods. These calculations missed their check against measurements. ωB97M-V's barriers are 13 kJ/mol (17%) off on average for molecules in water, and order 49 of 53 clearly different pairs rightly, but its differences are about as far off as the measured ones are large. Against films' etch rates it's 27 kJ/mol (30%) off for Si, Ge and their compounds, and 44 (54%) too low for metals' oxides. It orders only 24 of 35 clear pairs of films rightly, and wrongly makes nitride faster than silica in dilute HF, and Ge slower than Si in H₂O₂."]}, {"quantity": "the path's highest free energy above the separate reactants at 25 °C, in kJ/mol", "methods_and_checks": ["Each cluster is a free molecule, whose name gives the bond that breaks after a dash, or as atoms 1 and 2 of its SMILES, and one step's rate isn't a film's etch rate. The functionals' values are def2-TZVPD single points by PySCF 2.15.1, in SMD water unless another continuum is named, on B3LYP-D4's structures, which a learned potential proposed, and with B3LYP-D4's vibrations. Any CCSD(T) is Psi4 1.11's DLPNO, with MP2's correction to the basis limit and ωB97M-V's solvation. The separate reactants are the cluster alone, and the etchant with its waters, each at 1 mol/L but for water, which is pure. Every method's barrier is along the path whose top is the lowest found by ωB97M-V, though it may start from a minimum beside that path, and every method's highest free energy is on that same path, which needn't be the lowest by the other methods. These calculations missed their check against measurements. ωB97M-V's barriers are 13 kJ/mol (17%) off on average for molecules in water, and order 49 of 53 clearly different pairs rightly, but its differences are about as far off as the measured ones are large. Against films' etch rates it's 27 kJ/mol (30%) off for Si, Ge and their compounds, and 44 (54%) too low for metals' oxides. It orders only 24 of 35 clear pairs of films rightly, and wrongly makes nitride faster than silica in dilute HF, and Ge slower than Si in H₂O₂."], "members": [{"member": "SiH₃–H", "ωB97M-V": 83.5, "PBE0-D3(BJ)": 81.3, "r²SCAN-D4": 76.7, "LC-ωPBE-D3(BJ)": 83.2, "CCSD(T)": 97.0, "ωB97M-V in C-PCM": 94.6}, {"member": "SiH₂(NH₂)–H", "ωB97M-V": 55.0, "PBE0-D3(BJ)": 47.8, "r²SCAN-D4": 33.1, "LC-ωPBE-D3(BJ)": 53.2, "CCSD(T)": 66.7, "ωB97M-V in C-PCM": 60.5}, {"member": "SiH(NH₂)₂–H", "ωB97M-V": 21.3, "PBE0-D3(BJ)": 19.6, "r²SCAN-D4": 14.3, "LC-ωPBE-D3(BJ)": 19.1, "CCSD(T)": 26.8, "ωB97M-V in C-PCM": 25.9}], "agreement": {"margin": 4.0, "all methods": {"on_each_member's_sign": {"agree": 3, "disagree": 0}, "on_each_pair's_order": {"agree": 3, "disagree": 0}}, "PBE0-D3(BJ) against ωB97M-V": {"on_each_member's_sign": {"agree": 3, "disagree": 0}, "on_each_pair's_order": {"agree": 3, "disagree": 0}, "mean_difference": -3.7, "mean_absolute_difference_as_percent_of_the_mean_size": 6.9, "mean_absolute_difference_in_changes_between_members_as_percent_of_their_mean_size": 8.8}, "r²SCAN-D4 against ωB97M-V": {"on_each_member's_sign": {"agree": 3, "disagree": 0}, "on_each_pair's_order": {"agree": 3, "disagree": 0}, "mean_difference": -11.9, "mean_absolute_difference_as_percent_of_the_mean_size": 22.3, "mean_absolute_difference_in_changes_between_members_as_percent_of_their_mean_size": 24.3}, "LC-ωPBE-D3(BJ) against ωB97M-V": {"on_each_member's_sign": {"agree": 3, "disagree": 0}, "on_each_pair's_order": {"agree": 3, "disagree": 0}, "mean_difference": -1.43, "mean_absolute_difference_as_percent_of_the_mean_size": 2.7, "mean_absolute_difference_in_changes_between_members_as_percent_of_their_mean_size": 3.1}, "CCSD(T) against ωB97M-V": {"on_each_member's_sign": {"agree": 3, "disagree": 0}, "on_each_pair's_order": {"agree": 3, "disagree": 0}, "mean_difference": 10.2, "mean_absolute_difference_as_percent_of_the_mean_size": 19.2, "mean_absolute_difference_in_changes_between_members_as_percent_of_their_mean_size": 12.9}, "ωB97M-V in C-PCM against ωB97M-V": {"on_each_member's_sign": {"agree": 3, "disagree": 0}, "on_each_pair's_order": {"agree": 3, "disagree": 0}, "mean_difference": 7.07, "mean_absolute_difference_as_percent_of_the_mean_size": 13.3, "mean_absolute_difference_in_changes_between_members_as_percent_of_their_mean_size": 10.5}}}, {"quantity": "the free energy of the whole reaction with the neutral reagent, between separate molecules with no explicit water at 25 °C, in kJ/mol", "methods_and_checks": ["Each cluster is a free molecule, whose name gives the bond that breaks after a dash, or as atoms 1 and 2 of its SMILES, and one step's rate isn't a film's etch rate. The functionals' values are def2-TZVPD single points by PySCF 2.15.1, in SMD water unless another continuum is named, on B3LYP-D4's structures, which a learned potential proposed, and with B3LYP-D4's vibrations. Any CCSD(T) is Psi4 1.11's DLPNO, with MP2's correction to the basis limit and ωB97M-V's solvation. The separate reactants are the cluster alone, and the etchant with its waters, each at 1 mol/L but for water, which is pure.", "Against eight measured equilibria, ωB97M-V's net reactions are 28 kJ/mol (109%) too favourable for the four in which HF replaces a borate's OH, and 6 (47%) off on average for the rest.", "Against the NBS tables (Wagman et al., J. Phys. Chem. Ref. Data 11, Suppl. 2, 1982), ωB97M-V in SMD hydrates a lone HF 14 kJ/mol (43%) too weakly, and a water 4 kJ/mol (16%) too strongly, which by itself makes the side with HF too high."], "members": [{"member": "SiH₃–H", "ωB97M-V": -87.5, "PBE0-D3(BJ)": -78.3, "r²SCAN-D4": -92.1, "LC-ωPBE-D3(BJ)": -82.3, "CCSD(T)": -87.3, "ωB97M-V in C-PCM": -92.0}, {"member": "SiH₂(NH₂)–H", "ωB97M-V": -121.5, "PBE0-D3(BJ)": -112.2, "r²SCAN-D4": -127.0, "LC-ωPBE-D3(BJ)": -116.5, "CCSD(T)": -120.0, "ωB97M-V in C-PCM": -125.6}, {"member": "SiH(NH₂)₂–H", "ωB97M-V": -131.6, "PBE0-D3(BJ)": -122.5, "r²SCAN-D4": -139.0, "LC-ωPBE-D3(BJ)": -127.2, "CCSD(T)": -130.3, "ωB97M-V in C-PCM": -135.6}], "agreement": {"margin": 4.0, "all methods": {"on_each_member's_sign": {"agree": 3, "disagree": 0}, "on_each_pair's_order": {"agree": 3, "disagree": 0}}, "PBE0-D3(BJ) against ωB97M-V": {"on_each_member's_sign": {"agree": 3, "disagree": 0}, "on_each_pair's_order": {"agree": 3, "disagree": 0}, "mean_difference": 9.2, "mean_absolute_difference_as_percent_of_the_mean_size": 8.1, "mean_absolute_difference_in_changes_between_members_as_percent_of_their_mean_size": 0.5}, "r²SCAN-D4 against ωB97M-V": {"on_each_member's_sign": {"agree": 3, "disagree": 0}, "on_each_pair's_order": {"agree": 3, "disagree": 0}, "mean_difference": -5.83, "mean_absolute_difference_as_percent_of_the_mean_size": 5.1, "mean_absolute_difference_in_changes_between_members_as_percent_of_their_mean_size": 6.3}, "LC-ωPBE-D3(BJ) against ωB97M-V": {"on_each_member's_sign": {"agree": 3, "disagree": 0}, "on_each_pair's_order": {"agree": 3, "disagree": 0}, "mean_difference": 4.87, "mean_absolute_difference_as_percent_of_the_mean_size": 4.3, "mean_absolute_difference_in_changes_between_members_as_percent_of_their_mean_size": 1.8}, "CCSD(T) against ωB97M-V": {"on_each_member's_sign": {"agree": 3, "disagree": 0}, "on_each_pair's_order": {"agree": 3, "disagree": 0}, "mean_difference": 1.0, "mean_absolute_difference_as_percent_of_the_mean_size": 0.9, "mean_absolute_difference_in_changes_between_members_as_percent_of_their_mean_size": 2.9}, "ωB97M-V in C-PCM against ωB97M-V": {"on_each_member's_sign": {"agree": 3, "disagree": 0}, "on_each_pair's_order": {"agree": 3, "disagree": 0}, "mean_difference": -4.2, "mean_absolute_difference_as_percent_of_the_mean_size": 3.7, "mean_absolute_difference_in_changes_between_members_as_percent_of_their_mean_size": 1.1}}}]}